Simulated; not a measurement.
{"formula": "SrNi4Ga2", "space_group": "I4/mcm", "property": "orbital make-up of the electronic states", "method": {"name": "r²SCAN, with Löwdin's projections of the states", "program": "our DFT code", "known_error": "In our tests on 61 crystals, our DFT code and VASP agreed within 0.05 eV on a centre and 1 point on a share nine times in ten, but another choice of orbitals often changes a share by 10 to 60% of itself, and typically moves a centre by 0.1 eV, or by 0.3 for an early metal's d and 0.7 for a metal's p."}, "notes": ["Our DFT code projects the states on free atoms' orbitals, made orthogonal by Löwdin's method, and our own script averages over energy, so counts and shares are approximate.", "A shell's centre is the mean energy of the middle 80% of its filled states, over all its element's atoms, and its marks are the means around their 10% and 90% points. Its count includes its share of the bonds, so a formally empty shell has one too.", "Energies are from the Fermi level, and states are counted down to −12 eV, or −17 for Ga 4s and Ga 4p. A shell may have gaps between its marks, so its centre is a mean and needn't be a level. Weight in a distant band can pull a mark far out, and the centre too.", "Densities of states are of both spins, and are converged to about 5%, except beside narrow peaks and in dips. Those at the Fermi level are averaged over about 0.1 eV, so beside a steep edge they take in its tail.", "The rest of the states lies in shells that aren't named, such as most elements' outer s, or in no orbital, as between the atoms. Most metals' empty p shells aren't projected on, so their neighbours' counts and shares take in part of that weight.", "The empty d shell of Sr is projected on for the shares, and not for the counts.", "The d shell of Sr is wide enough to take in part of the neighbours' states, so its weight at the Fermi level can be too high."], "structure": {"cell": {"a": 7.531, "c": 7.366}, "sites": [["Sr", "4a", 0, 0, 0.25], ["Ni", "16l", 0.1369, 0.6369, 0.1611], ["Ga", "8h", 0.3418, 0.8418, 0]], "relaxed_in": "r²SCAN", "starting_structure": "a calculated one, made by putting other elements into a structure from the Materials Project or the Crystallography Open Database and relaxing it with the learned potential PET-OMat"}, "values": {"filled_shells": {"Ni 3d": {"electrons_per_atom": 8.9, "centre_eV": -1.77, "lower_mark_eV": -3.2, "upper_mark_eV": -0.6}, "Ga 4s": {"electrons_per_atom": 1.4, "centre_eV": -7.02, "lower_mark_eV": -8.8, "upper_mark_eV": -3.2}, "Ga 4p": {"electrons_per_atom": 2.6, "centre_eV": -3.18, "lower_mark_eV": -5.6, "upper_mark_eV": -0.9}}, "states_at_the_fermi_level_per_eV_per_atom": 0.84, "mean_states_per_eV_per_atom_in_ranges_from_the_fermi_level": {"−1.5 to 0 eV": 1.54, "−0.3 to 0 eV": 0.82, "0 to 0.3 eV": 0.64, "0 to 1.5 eV": 0.49}, "shares_at_the_fermi_level_percent": {"Ni 3d": 62, "Ga 4p": 20, "Sr 4d": 7, "Ga 4s": 3, "the rest": 8}, "states_at_the_fermi_level_per_eV_per_atom_of_its_element": {"Sr 4d": 0.39, "Ni 3d": 0.92, "Ga 4s": 0.084, "Ga 4p": 0.58}}, "ground_state": {"method": "r²SCAN", "program": "our DFT code", "energy_above_hull_meV_per_atom": 46, "magnetic_order": "none"}, "notes_on_the_results": {"notes": ["Within 1.5 eV of the Fermi level the density of states, per eV and atom and averaged over about 0.1 eV, is highest (2.46) at −0.90 eV. It stays above half of that from −1.58 to −0.38 eV, which reaches beyond those 1.5 eV. Within 1.5 eV of the Fermi level it is lowest (0.39) at the upper end of that range."]}, "run_times": {"this_property": ["Our DFT code, r²SCAN single point with density of states, 2 runs (14 atoms, 7×7×7 k-mesh, 13×13×13 k-mesh for the density of states): 35 to 36 s each on 16 vCPUs (AMD EPYC).", "Of these, the runs added for the analysis of the shells (methods run: r²SCAN) used 9.6 vCPU-minutes.", "Of these, the runs added for the analysis of the Fermi level (methods run: r²SCAN) used 9.3 vCPU-minutes.", "A calculation may also rest on runs that weren't added for it."]}}